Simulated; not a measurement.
{"formula": "Ba2AsS3Cl", "space_group": "Pnma", "property": "orbital make-up of the electronic states", "method": {"name": "r²SCAN+rVV10, with Löwdin's projections of the states", "program": "our DFT code", "known_error": "In our tests on 61 crystals, our DFT code and VASP agreed within 0.05 eV on a centre and 1 point on a share nine times in ten, but another choice of orbitals often changes a share by 10 to 60% of itself, and typically moves a centre by 0.1 eV, or by 0.3 for an early metal's d and 0.7 for a metal's p."}, "notes": ["Our DFT code projects the states on free atoms' orbitals, made orthogonal by Löwdin's method, and our own script averages over energy, so counts and shares are approximate.", "A shell's centre is the mean energy of the middle 80% of its filled states, over all its element's atoms, and its marks are the means around their 10% and 90% points. Its count includes its share of the bonds, so a formally empty shell has one too.", "Energies are from the valence-band top, and states are counted down to −17 eV. A shell may have gaps between its marks, so its centre is a mean and needn't be a level. Weight in a distant band can pull a mark far out, and the centre too.", "The shares of the highest filled and the lowest empty state are means over any states that are degenerate with them. Those within 0.3 eV can differ, since a flatter band nearby can outweigh that state.", "The rest of the states lies in shells that aren't named, such as most elements' outer s, or in no orbital, as between the atoms. Most metals' empty p shells aren't projected on, so their neighbours' counts and shares take in part of that weight.", "The empty d shell of Ba is projected on for the shares, and not for the counts.", "The d shell of Ba is wide enough to take in part of the neighbours' states, so its weight in the filled states can be too high.", "These states are calculated without spin–orbit coupling, which would split Ba 5p.", "The remaining notes are on the crystal's structure and ground state.", "The gap in r²SCAN+rVV10 is typically 20 to 30% too narrow, by our tests."], "values": {"filled_shells": {"Ba 5p": {"electrons_per_atom": 6.0, "centre_eV": -12.14, "lower_mark_eV": -12.7, "upper_mark_eV": -11.4}, "As 4s": {"electrons_per_atom": 1.7, "centre_eV": -10.51, "lower_mark_eV": -14.5, "upper_mark_eV": -3.6}, "As 4p": {"electrons_per_atom": 2.9, "centre_eV": null, "lower_mark_eV": null, "upper_mark_eV": -0.9}, "S 3p": {"electrons_per_atom": 4.9, "centre_eV": -1.82, "lower_mark_eV": -4.7, "upper_mark_eV": -0.4}, "Cl 3p": {"electrons_per_atom": 5.8, "centre_eV": -2.89, "lower_mark_eV": -3.5, "upper_mark_eV": -2.4}}, "shares_within_0.3_eV_of_the_valence_band_top_percent": {"S 3p": 74, "As 4p": 13, "Ba 5d": 4, "As 4s": 4, "Cl 3p": 1, "the rest": 4}, "shares_within_0.3_eV_of_the_conduction_band_bottom_percent": {"As 4p": 28, "S 3p": 25, "Ba 5d": 24, "As 4s": 7, "Cl 3p": 1, "the rest": 15}, "shares_of_the_highest_filled_state_percent": {"S 3p": 96, "As 4p": 1, "Ba 5d": 1, "the rest": 3}, "shares_of_the_lowest_empty_state_percent": {"As 4p": 27, "S 3p": 25, "Ba 5d": 17, "As 4s": 12, "the rest": 18}}, "structure": {"cell": {"a": 11.856, "b": 6.783, "c": 9.661}, "sites": [["Ba", "4c", 0.1228, 0.25, 0.1456], ["Ba", "4c", 0.162, 0.25, 0.6903], ["As", "4c", 0.4076, 0.25, 0.9721], ["S", "4c", 0.3906, 0.25, 0.2028], ["S", "8d", 0.2085, 0.5013, 0.4192], ["Cl", "4c", 0.4505, 0.25, 0.6115]], "relaxed_in": "r²SCAN+rVV10", "starting_structure": "a calculated one from the Open Quantum Materials Database"}, "ground_state": {"method": "r²SCAN+rVV10", "program": "our DFT code", "energy_above_hull_meV_per_atom": 0, "magnetic_order": "none"}, "notes_on_the_results": {"notes": ["Part of As 4p lies far down, among the s bands, which pull its lower mark down to −12.0 eV, and can pull its centre too, which comes out at −4.38 eV, so neither is given as a value.", "The highest energy at which Ba 5p holds most of the states is −11.82 eV, with no empty range between that and the next filled states."]}, "run_times": {"this_property": ["Our DFT code, r²SCAN+rVV10 single point with density of states, 2 runs (28 atoms, 36 k-points, 240-point k-mesh for the density of states): 40 s to 3.0 min each on 16 vCPUs.", "Of these, the runs added for the analysis of the shells (methods run: r²SCAN+rVV10) used 11 vCPU-minutes.", "Of these, the runs added for the analysis of the band edges (methods run: r²SCAN+rVV10) used 48 vCPU-minutes.", "A calculation may also rest on runs that weren't added for it."]}}